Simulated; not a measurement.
{"formula": "Ba2SiS4", "space_group": "Pnma", "property": "Bader charges", "method": {"name": "r²SCAN+rVV10, with Bader's analysis of the density", "program": "our DFT code", "known_error": "In our tests on over 100 crystals, our DFT code's and VASP's mean charges of an element differed by 0.01 e in the median, and by about 0.3 e at most, in perchlorates, where our DFT code's match a calculation with all the electrons."}, "notes": ["A Bader charge is not an oxidation state: in a salt it's usually smaller, and in an alloy it also counts how the atoms share the space.", "Our own script averages the atoms' charges, and gives any maximum of the density on a bond between two like atoms of a non-metal or metalloid to those atoms.", "The remaining notes are on the crystal's structure and ground state.", "The gap in r²SCAN+rVV10 is typically 20 to 30% too narrow, by our tests."], "values": {"mean_charges_e": {"Ba": 1.53, "Si": 2.73, "S": -1.45}, "mean_basin_volumes_Å3": {"Ba": 26.6, "Si": 5.3, "S": 30.7}}, "structure": {"cell": {"a": 8.924, "b": 6.758, "c": 12.035}, "sites": [["Ba", "4c", 0.0204, 0.25, 0.1709], ["Ba", "4c", 0.367, 0.25, 0.911], ["Si", "4c", 0.2677, 0.25, 0.5759], ["S", "4c", 0.003, 0.25, 0.9024], ["S", "4c", 0.1911, 0.25, 0.409], ["S", "8d", 0.1747, 0.5058, 0.6475]], "relaxed_in": "r²SCAN+rVV10", "starting_structure": "a calculated one from the Materials Project"}, "ground_state": {"method": "r²SCAN+rVV10", "program": "our DFT code", "energy_above_hull_meV_per_atom": 0, "magnetic_order": "none"}, "run_times": {"this_property": ["Our DFT code, r²SCAN+rVV10 single point with Bader charges (28 atoms, 48 k-points): 20 s on 16 vCPUs (AMD EPYC)."]}}